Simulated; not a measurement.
{"formula": "CsCuS4", "space_group": "P2_12_12_1", "property": "point defect", "of": {"defect": "S vacancy", "site": ["S", "4a", 0.1818, 0.9007, 0.0963]}, "method": {"name": "HSE06 supercell at one k-point, with the atoms held where r²SCAN+rVV10 left them after a search in PBEsol, and corrected for its size", "program": "VASP 6.6.1, with our DFT code for the band gap and the permittivities, and pydefect 0.10.1 for the correction", "known_error": "Seven anion vacancies' levels were 0.5 eV from measured ones on average."}, "notes": ["Charges from +2 to −2 were calculated, in a supercell of 48 atoms whose images lie 10.2 Å apart. There, at one mean-value k-point, away from Γ, VASP relaxed 16 defect structures with PBEsol, and then, with r²SCAN+rVV10, the best at each charge that the defect held. A relaxation stops, often at its first step in the second functional, once it is predicted to gain under 4 meV more in the first or 8 meV in the second, and that gain is counted. One that runs out of steps may have up to 50 meV left. The size correction (after Kumagai and Oba) uses a static permittivity of 5.4 to 8.6 by axis. Of three sites it is on the one that is lowest at a charge of 0, by 0.01 and 0.18 eV in PBEsol. Its other charges were started only there, and on another site its levels may differ. Of the four sites that S has, only three were calculated.", "Only the nearest neighbours are listed, so longer bonds may be left out.", "The remaining notes are on the crystal's structure and ground state.", "r²SCAN+rVV10 puts Cu's and Ag's filled d levels too high, so such a compound's gap is typically 0.6 to 1.1 eV too narrow, and can close."], "caution": "Some of these results are doubtful; see the notes after them.", "structure": {"cell": {"a": 5.208, "b": 8.713, "c": 13.472}, "sites": [["Cs", "4a", 0.1633, 0.0713, 0.3353], ["Cu", "4a", 0.0338, 0.1423, 0.0623], ["S", "4a", 0.0682, 0.568, 0.9239], ["S", "4a", 0.1212, 0.706, 0.5926], ["S", "4a", 0.1506, 0.3597, 0.8486], ["S", "4a", 0.1818, 0.9007, 0.0963]], "relaxed_in": "r²SCAN+rVV10", "starting_structure": "a measured one from the Crystallography Open Database"}, "values": {"host_band_gap_eV": 2.85, "stable_charges": [1, 0, -1, -2], "transition_levels": [{"charges": "+1/0", "above_valence_band_eV": 0.12, "below_conduction_band_eV": 2.72}, {"charges": "0/-1", "above_valence_band_eV": 1.99, "below_conduction_band_eV": 0.85}, {"charges": "-1/-2", "above_valence_band_eV": 2.16, "below_conduction_band_eV": 0.68}]}, "ground_state": {"method": "r²SCAN+rVV10", "program": "our DFT code", "energy_above_hull_meV_per_atom": 5, "magnetic_order": "none"}, "notes_on_the_results": {"notes": ["VASP then ran HSE06 on five of the defect's structures and on the perfect cell, with the atoms held. Those are the states that were stable in r²SCAN or might become so, and the hybrid hasn't tested any other charge. The valence-band top is the perfect cell's highest level, moved by r²SCAN's step from its k-point to the true top, and the gap of 2.8 eV is HSE06's by our DFT code.", "As the Fermi level rises through the gap, the defect's charge goes from +1 to 0, then −1, then −2. (+1/0) lies 0.12 eV above the valence-band top and 2.72 eV below the conduction-band bottom. (0/−1) lies 1.99 eV above the valence-band top and 0.85 eV below the conduction-band bottom. (−1/−2) lies 2.16 eV above the valence-band top and 0.68 eV below the conduction-band bottom.", "Counting from the valence-band top, the study from r²SCAN+rVV10's energies, in the same gap, has (+1/0) at 0.49 eV; (0/−1) at 1.76 eV; (−1/−2) at 2.12 eV. Not all of that study's levels are settled.", "At a charge of 0, one S atom nearby moves 1.2 Å, to lie between two empty sites, and then has 1 S at 2.09 Å and 1 Cu at 2.41 Å. At a charge of −1, with one unpaired electron and 75% of the atoms' spin on three S, one S atom nearby moves 1.2 Å, to lie between two empty sites, and then has 1 S at 2.10 Å and 1 Cu at 2.41 Å. At a charge of +1, with one unpaired electron and 66% of the atoms' spin on three S and three Cu, one S atom nearby moves 1.2 Å, to lie between two empty sites, and then has 1 S at 2.06 Å and 1 Cu at 2.40 Å. At a charge of −2, one S atom nearby moves 1.2 Å, to lie between two empty sites, and then has 1 S at 2.18 Å and 1 Cu at 2.40 Å, while one other S atom moves 1.0 Å towards the site.", "The charge −1 is stable by only 0.09 eV, which is within this method's error, so it may not be stable at all. In the study in r²SCAN, the last electron at a charge of −1 and −2 is bound hardly more deeply, if at all, than one that traps itself in the perfect crystal, which gains 0.94 eV with its self-interaction avoided. So it may belong or pass to the host, and those charges may not be stable. HSE06 often makes so wide a gap too narrow, by a few tenths of an eV or, in the widest, by over 2 eV, so levels may lie further from one edge or both than is given, and one just inside the true gap may be missed."]}, "run_times": {"this_property": ["Our DFT code, r²SCAN single point (24 atoms, 16 k-points): 16 s on 4 vCPUs (AMD EPYC).", "Our DFT code, r²SCAN single point (24 atoms, 60 k-points): 18 s on 16 vCPUs (AMD EPYC).", "Our DFT code, r²SCAN single point with band energies, 3 runs (24 atoms, 16 k-points): from 12 s (bands at 19 k-points) to 35 s (bands at 48 k-points) on 16 vCPUs (AMD EPYC), summing to 64 s.", "Our DFT code, HSE06 single point with band energies (24 atoms, 20 k-points, bands at 3 k-points): 5.0 min on 32 vCPUs (Intel Xeon).", "Our DFT code, r²SCAN single point with band energies (24 atoms, 54 k-points, bands at 4 k-points): 11 s on 16 vCPUs (AMD EPYC).", "Our DFT code, r²SCAN DFPT Γ-point phonons, permittivity and Born charges with their ground state (24 atoms, 30 k-points, further k-points of its own for the field's response): 2.4 min on 16 vCPUs (AMD EPYC).", "pydefect, finite-size charge corrections, 19 runs: 2 to 3 s each on 4 vCPUs, summing to 41 s.", "Its runs, timed or not, include those on the perfect crystal, and the semilocal search for the defect's structures."]}}